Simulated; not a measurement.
{"formula": "Sr2LaRuO6", "space_group": "P2_1/c", "property": "phonon spectrum", "method": {"name": "harmonic phonons by finite displacements in r²SCAN", "program": "The DFT code for the forces and phonopy 4.13 for the interpolation, with our own scripts for the force constants and sums", "known_error": "In our tests of r²SCAN on magnetic insulators, mostly with a U, the highest optical frequency at Γ, without any longitudinal shift, was typically 1% from the measured one and at worst 35% (17 crystals), and the entropy, which lacks the spins' part, up to 22% too low (4)."}, "notes": ["The force constants are from frozen waves at 8 distinct wavevectors, on a superlattice that is at least 11 Å across.", "The LO–TO splitting is from Born charges and ε∞ found by perturbation theory with PBEsol+U, on the crystal as relaxed in PBEsol+U, with a U of 3.5 eV on Ru, so the longitudinal modes and the highest frequency are less sure than the rest.", "The sums over the modes are given whether or not the crystal survives to each temperature, and leave out anharmonicity, thermal expansion and the spins' part.", "An instability between the calculated wavevectors could be missed, as could a weak one to a uniform strain.", "The Debye temperature is that of a Debye spectrum with the same mean frequency, and can lie far from the usual one, which rests on the sound waves.", "The dispersion's lines are in the reciprocal axes of the conventional cell, and run from Γ up to the wave that doubles the primitive cell. A point with * is interpolated, which is least sure for the lowest branches, and can make a real mode imaginary. At ζ = 0 the longitudinal modes have their shift for that direction.", "Wavevectors q are in the reciprocal axes of the conventional cell.", "The remaining notes are on the crystal's structure and ground state.", "r²SCAN can choose the wrong magnetic order, or give one to a crystal that really has none."], "caution": "The crystal's structure or ground state is in some doubt; see the notes after the results.", "values": {"has_imaginary_modes": false, "highest_frequency_cm-1": 714, "optical_frequencies_at_gamma_cm-1": [74, 82, 91, 99, 107, 113, 114, 114, 120, 124, 125, 131, 144, 144, 151, 160, 166, 173, 175, 176, 183, 192, 197, 197, 202, 236, 249, 259, 265, 274, 279, 296, 327, 336, 345, 354, 359, 362, 380, 380, 383, 385, 385, 408, 414, 454, 461, 468, 475, 481, 504, 509, 513, 517, 636, 694, 714], "frequencies_at_zone_boundary_cm-1": {"q = (1/2, 0, 0)": [35, 44, 63, 73, 90, 90, 92, 102, 103, 109, 109, 116, 136, 137, 148, 150, 152, 157, 166, 167, 177, 186, 187, 188, 189, 194, 196, 197, 235, 243, 255, 259, 292, 293, 310, 319, 345, 348, 356, 362, 363, 366, 372, 374, 409, 409, 416, 425, 484, 490, 492, 495, 497, 501, 506, 507, 687, 690, 691, 695], "q = (0, 1/2, 1/2)": [46, 46, 76, 76, 85, 85, 88, 88, 100, 100, 123, 123, 140, 140, 156, 156, 160, 160, 173, 173, 173, 173, 182, 182, 189, 189, 201, 201, 230, 230, 264, 264, 294, 294, 319, 319, 352, 352, 359, 359, 368, 368, 375, 375, 405, 405, 413, 413, 484, 484, 494, 494, 500, 500, 507, 507, 691, 691, 692, 692], "q = (0, 0, 1/2)": [47, 47, 55, 55, 93, 93, 109, 109, 112, 112, 119, 119, 128, 128, 136, 136, 148, 148, 159, 159, 178, 178, 188, 188, 197, 197, 198, 198, 241, 241, 269, 269, 273, 273, 312, 312, 342, 342, 359, 359, 379, 379, 385, 385, 400, 400, 406, 406, 463, 463, 484, 484, 498, 498, 515, 515, 657, 657, 705, 705], "q = (1/2, 1/2, 0)": [56, 56, 74, 74, 84, 84, 92, 92, 97, 97, 112, 112, 125, 125, 134, 134, 155, 155, 165, 165, 181, 181, 185, 185, 198, 198, 204, 204, 230, 230, 278, 278, 290, 290, 312, 312, 336, 336, 360, 360, 367, 367, 376, 376, 404, 404, 422, 422, 474, 474, 486, 486, 509, 509, 513, 513, 655, 655, 695, 695], "q = (1/2, 1/2, 1/2)": [62, 62, 64, 64, 90, 90, 98, 98, 104, 104, 110, 110, 118, 118, 135, 135, 137, 137, 169, 169, 174, 174, 188, 188, 194, 194, 206, 206, 237, 237, 264, 264, 289, 289, 310, 310, 334, 334, 366, 366, 370, 370, 380, 380, 410, 410, 412, 412, 464, 464, 474, 474, 509, 509, 517, 517, 639, 639, 698, 698], "q = (1/2, 0, 1/2)": [63, 63, 74, 74, 79, 79, 94, 94, 104, 104, 114, 114, 131, 131, 142, 142, 154, 154, 168, 168, 176, 176, 185, 185, 195, 195, 200, 200, 236, 236, 274, 274, 276, 276, 314, 314, 352, 352, 355, 355, 359, 359, 376, 376, 411, 411, 420, 420, 477, 477, 489, 489, 497, 497, 515, 515, 675, 675, 696, 696], "q = (0, 1/2, 0)": [63, 63, 76, 76, 80, 80, 95, 95, 105, 105, 113, 113, 122, 122, 156, 156, 156, 156, 165, 165, 174, 174, 183, 183, 192, 192, 210, 210, 230, 230, 264, 264, 296, 296, 315, 315, 341, 341, 366, 366, 370, 370, 373, 373, 404, 404, 415, 415, 472, 472, 493, 493, 504, 504, 510, 510, 676, 676, 695, 695]}, "dispersion_cm-1": {"(ζ, 0, 0)": {"ζ = 0": [0, 0, 0, 74, 83, 91, 99, 107, 114, 114, 115, 120, 124, 129, 131, 144, 146, 151, 160, 166, 175, 176, 183, 192, 197, 197, 197, 229, 236, 249, 259, 265, 274, 280, 296, 327, 336, 345, 359, 359, 378, 380, 380, 385, 385, 394, 408, 414, 455, 461, 475, 479, 504, 509, 513, 517, 636, 652, 694, 714], "ζ = 1/4*": [43, 51, 59, 71, 80, 89, 94, 105, 109, 113, 115, 124, 126, 132, 135, 139, 146, 158, 161, 166, 171, 177, 181, 184, 195, 197, 204, 221, 230, 251, 256, 270, 278, 287, 306, 321, 339, 345, 356, 359, 369, 372, 377, 377, 398, 405, 412, 420, 469, 470, 485, 488, 502, 506, 512, 514, 658, 664, 696, 711], "ζ = 1/2": [35, 44, 63, 73, 90, 90, 92, 102, 103, 109, 109, 116, 136, 137, 148, 150, 152, 157, 166, 167, 177, 186, 187, 188, 189, 194, 196, 197, 235, 243, 255, 259, 292, 293, 310, 319, 345, 348, 356, 362, 363, 366, 372, 374, 409, 409, 416, 425, 484, 490, 492, 495, 497, 501, 506, 507, 687, 690, 691, 695]}, "(0, ζ, 0)": {"ζ = 0": [0, 0, 0, 74, 82, 92, 99, 107, 113, 114, 114, 121, 124, 125, 131, 144, 144, 152, 160, 173, 175, 176, 179, 183, 196, 197, 202, 222, 236, 250, 259, 267, 274, 279, 304, 327, 336, 354, 359, 362, 372, 380, 380, 383, 385, 389, 408, 414, 454, 468, 472, 481, 504, 509, 513, 517, 636, 654, 694, 714], "ζ = 1/4*": [39, 47, 75, 76, 81, 84, 93, 100, 113, 115, 115, 118, 122, 127, 131, 139, 148, 156, 161, 170, 171, 181, 185, 189, 193, 195, 200, 220, 231, 244, 257, 272, 279, 292, 309, 320, 338, 351, 361, 364, 372, 373, 378, 381, 391, 396, 409, 419, 461, 476, 476, 489, 495, 512, 515, 515, 652, 663, 693, 712], "ζ = 1/2": [63, 63, 76, 76, 80, 80, 95, 95, 105, 105, 113, 113, 122, 122, 156, 156, 156, 156, 165, 165, 174, 174, 183, 183, 192, 192, 210, 210, 230, 230, 264, 264, 296, 296, 315, 315, 341, 341, 366, 366, 370, 370, 373, 373, 404, 404, 415, 415, 472, 472, 493, 493, 504, 504, 510, 510, 676, 676, 695, 695]}, "(0, 0, ζ)": {"ζ = 0": [0, 0, 0, 74, 83, 91, 99, 107, 114, 114, 118, 120, 124, 130, 131, 144, 144, 151, 160, 166, 173, 176, 183, 192, 197, 197, 202, 223, 236, 249, 259, 265, 275, 280, 296, 327, 336, 345, 359, 360, 380, 380, 381, 385, 385, 386, 408, 414, 461, 461, 475, 479, 504, 509, 513, 517, 636, 646, 694, 714], "ζ = 1/4*": [25, 30, 61, 64, 74, 90, 104, 107, 111, 112, 116, 127, 129, 134, 136, 138, 144, 150, 157, 164, 169, 182, 183, 192, 193, 197, 201, 213, 235, 254, 257, 268, 275, 278, 301, 322, 338, 344, 359, 360, 379, 380, 383, 385, 389, 395, 409, 411, 462, 462, 479, 480, 502, 502, 514, 516, 647, 651, 697, 712], "ζ = 1/2": [47, 47, 55, 55, 93, 93, 109, 109, 112, 112, 119, 119, 128, 128, 136, 136, 148, 148, 159, 159, 178, 178, 188, 188, 197, 197, 198, 198, 241, 241, 269, 269, 273, 273, 312, 312, 342, 342, 359, 359, 379, 379, 385, 385, 400, 400, 406, 406, 463, 463, 484, 484, 498, 498, 515, 515, 657, 657, 705, 705]}}, "density_of_states": {"bin_width_cm-1": 40, "percent_of_modes": [0, 7, 12, 11, 13, 6, 5, 6, 5, 9, 6, 4, 10, 0, 0, 0, 3, 3]}, "mean_frequency_cm-1": 286, "mean_frequency_by_element_cm-1": {"Sr": 125, "La": 143, "Ru": 260, "O": 368}, "debye_temperature_of_the_mean_frequency_K": 549, "widest_gap_cm-1": 117, "branch_groups": [{"branches": 36, "range_cm-1": [0, 327], "kinetic_energy_percent": {"O": 40, "Sr": 33, "La": 16, "Ru": 10}}, {"branches": 12, "range_cm-1": [334, 425], "kinetic_energy_percent": {"O": 85, "Ru": 13}}, {"branches": 8, "range_cm-1": [454, 519], "kinetic_energy_percent": {"O": 93}}, {"branches": 4, "range_cm-1": [636, 714], "kinetic_energy_percent": {"O": 95}}], "zero_point_energy_meV_per_atom": 53.2, "vibrational_free_energy_meV_per_atom": {"50 K": 53, "100 K": 50, "200 K": 38, "298 K": 17, "600 K": -87, "1000 K": -281}, "vibrational_entropy_J_per_K_mol_atoms": {"50 K": 2.1, "100 K": 7.2, "200 K": 16.8, "298 K": 24.5, "600 K": 40.2, "1000 K": 52.5}, "isochoric_heat_capacity_J_per_K_mol_atoms": {"50 K": 4.5, "100 K": 10.4, "200 K": 17.5, "298 K": 20.7, "600 K": 23.7, "1000 K": 24.5}, "isochoric_specific_heat_at_298_K_J_per_g_K": 0.405, "mean_on_site_force_constant_N_per_m": {"Sr": 99, "La": 210, "Ru": 523, "O": 152}, "rms_displacement_along_one_axis_at_298_K_Å": {"Sr": 0.094, "La": 0.076, "Ru": 0.059, "O": 0.099}, "rms_displacement_along_one_axis_at_0_K_Å": {"Sr": 0.043, "La": 0.033, "Ru": 0.03, "O": 0.062}, "rms_displacement_by_axis_at_298_K_Å": {"Sr": {"a": 0.094, "b": 0.09, "c": 0.096}, "La": {"a": 0.077, "b": 0.073, "c": 0.08}, "Ru": {"a": 0.059, "b": 0.058, "c": 0.06}, "O": {"a": 0.098, "b": 0.097, "c": 0.101}}}, "structure": {"cell": {"a": 5.857, "b": 5.997, "c": 10.134, "beta": 124.49}, "sites": [["Sr", "4e", 0.2641, 0.0468, 0.7502], ["La", "2a", 0, 0, 0], ["Ru", "2d", 0.5, 0, 0.5], ["O", "4e", 0.1832, 0.0331, 0.2761], ["O", "4e", 0.2784, 0.6858, 0.0466], ["O", "4e", 0.3742, 0.2314, 0.054]], "relaxed_in": "r²SCAN", "starting_structure": "a calculated one from the Alexandria database"}, "ground_state": {"method": "r²SCAN", "program": "dft", "energy_above_hull_meV_per_atom": 25, "magnetic_order": "antiferromagnetic"}, "notes_on_the_results": {"notes": ["The optical frequencies at Γ are without the shift of the longitudinal modes, which takes none above the highest.", "The zone's boundary is listed only where a wave doubles the cell. The softest mode there has 41% of its kinetic energy on Sr, 37% on La and 21% on O.", "The forces are those of its calculated antiferromagnetic order at 0 K.", "The remaining notes are on the crystal's structure and ground state.", "Without a U, the gap in r²SCAN of a compound with moments on an open d shell can be several times too narrow.", "The ground state leaves out spin–orbit coupling, which is strong on Ru, and can change or remove the moments, and with them the order and any gap."]}, "run_times": {"this_property": ["r²SCAN single point, 145 runs (spin-polarised): from 20 s (20 atoms, 96 k-points) to 1.8 min (40 atoms, 48 k-points) on 16 vCPUs, summing to 2.3 h.", "PBEsol+U single point (20 atoms, 36 k-points, spin-polarised): 35 s on 4 vCPUs (AMD EPYC).", "PBEsol+U single point (20 atoms, 140 k-points, spin-polarised): 25 s on 16 vCPUs (AMD EPYC).", "PBEsol+U relaxation (20 atoms, 36 k-points, spin-polarised, 5 steps): 13 s on 16 vCPUs (AMD EPYC).", "PBEsol+U single point with band energies, 2 runs (20 atoms, 140 k-points, spin-polarised): 25 s (bands at 29 k-points) and 40 s (bands at 147 k-points) on 16 vCPUs (AMD EPYC).", "PBEsol+U DFPT permittivity and Born charges with their ground state (20 atoms, 90 k-points, further k-points of its own for the field's response, spin-polarised): 3.3 min on 16 vCPUs (AMD EPYC).", "phonopy, phonon spectrum and thermal properties from given force constants (20 atoms): 6 s on 4 vCPUs (AMD EPYC).", "phonopy, phonon density of states from given force constants (20 atoms): 3 s on 4 vCPUs (AMD EPYC).", "phonopy, phonon dispersion from given force constants (20 atoms): 2 s on 4 vCPUs (AMD EPYC).", "Together these used 39 vCPU-hours."]}}